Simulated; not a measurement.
{"formula": "Ba2RhPt3Ge4", "space_group": "P-4m2", "property": "electric field gradients and quadrupole couplings", "method": {"name": "r²SCAN", "program": "dft", "known_error": "These runs use's own PAW data, which differ from the ground state's."}, "notes": ["The gradients are for atoms at rest. Vzz is the tensor's principal value of largest size. A coupling is the size of eQVzz/h, for the isotope's tabulated quadrupole moment Q (Stone, IAEA, INDC(NDS)-0833, 2021). A site's number counts its element's sites in the structure's order.", "Spin–orbit coupling is left out, which can move the gradients at and beside Pt. In our tests it moved some heavy elements' by next to nothing, and Bi's in Bi₂Se₃ by over half."], "caution": "Some of these results are doubtful; see the notes after them.", "structure": {"cell": {"a": 4.461, "c": 10.408}, "sites": [["Ba", "2g", 0, 0.5, 0.2537], ["Rh", "1a", 0, 0, 0], ["Pt", "1b", 0.5, 0.5, 0], ["Pt", "2g", 0, 0.5, 0.6185], ["Ge", "1c", 0.5, 0.5, 0.5], ["Ge", "1d", 0, 0, 0.5], ["Ge", "2g", 0, 0.5, 0.8825]], "relaxed_in": "r²SCAN", "starting_structure": "a calculated one from the Alexandria database"}, "values": {"sites": {"Ba": {"Vzz_1e21_V_per_m2": 1.27, "asymmetry": 0.84, "isotope": "137Ba", "quadrupole_coupling_size_MHz": 7.25, "highest_NQR_line_MHz": 4.03}, "Rh": {"Vzz_1e21_V_per_m2": 3.37, "asymmetry": 0.0}, "Pt1": {"Vzz_1e21_V_per_m2": 11.7, "asymmetry": 0.0, "Vzz_axis": "along c"}, "Pt2": {"Vzz_1e21_V_per_m2": -1.64, "asymmetry": 0.54, "Vzz_axis": "along c (towards a neighbouring Ge)"}, "Ge1": {"Vzz_1e21_V_per_m2": -8.76, "asymmetry": 0.0, "isotope": "73Ge", "quadrupole_coupling_size_MHz": 41.5, "highest_NQR_line_MHz": 6.92}, "Ge2": {"Vzz_1e21_V_per_m2": -8.93, "asymmetry": 0.0, "isotope": "73Ge", "quadrupole_coupling_size_MHz": 42.3, "highest_NQR_line_MHz": 7.05}, "Ge3": {"Vzz_1e21_V_per_m2": 1.01, "asymmetry": 0.53, "isotope": "73Ge", "quadrupole_coupling_size_MHz": 4.79, "highest_NQR_line_MHz": 0.78}}}, "ground_state": {"method": "r²SCAN", "program": "dft", "energy_above_hull_meV_per_atom": 59, "magnetic_order": "none"}, "notes_on_the_results": {"notes": ["By Löwdin's projections in the DFT code, Pt1's d orbitals hold 8.98 electrons, and dxy + dx²−y² − (dxz + dyz)/2 − dz² is −0.13, with z along the axis of Vzz; Pt2's d orbitals hold 8.98 electrons, and dxy + dx²−y² − (dxz + dyz)/2 − dz² is −0.12, with z along the axis of Vzz. These counts move charge from anions to cations, so they compare only between sites with like neighbours, and to about 0.03 electron. A positive imbalance makes Vzz more positive, but uneven p orbitals, which aren't counted, often outweigh it.", "The gradient at Pt1 and Pt2 is what is left of large parts that cancel.", "At Ba, Rh, Ge1, Ge2 and Ge3, a coarser mesh of k-points may change the gradient by up to a quarter, or by 0.04 × 10²¹ V/m² where it is small.", "We haven't compared a gradient at Pt1 and Pt2 with measurement, so the known error doesn't cover it.", "Where the asymmetry is near 1, Vzz's sign and axis say little."]}, "run_times": {"this_property": ["r²SCAN single point with electric field gradients (10 atoms, 1,960 k-points): 1.8 min on 4 vCPUs (Intel Xeon).", "r²SCAN single point with electric field gradients on a coarser k-mesh as a check (10 atoms, 968 k-points): 70 s on 4 vCPUs (Intel Xeon).", "r²SCAN single point (10 atoms, 432 k-points): 35 s on 4 vCPUs (AMD EPYC).", "Together these used 14 vCPU-minutes."]}}